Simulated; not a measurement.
{"material": "amorphous Ag₂₁Sb₇S₇₂", "nominal_atomic_percent": {"Ag": 21.0, "S": 72.0, "Sb": 7.0}, "how_its_cells_were_made": "The learned potential PET-MAD-S 1.6 cooled 6 melts of about 100 atoms (starting temperature 800 to 1000 K) at 9.2 to 11 K/ps, under 1 GPa and with its pressure corrected to DFT's, to 45% of their starting temperature, and then to 300 K in a few ps. VASP, in r²SCAN+rVV10 without spin, then relaxed each glass's atoms and volume at 0 K. The melts were cooled under a load, which was chosen to bring six trial glasses near their measured densities. So fast a quench leaves more disorder than a real glass has, and the composition may really crystallise or unmix.", "cell": "Number 2 of 6. One cell's values scatter about the glass's.", "atoms_in_the_cell": {"Ag": 21, "S": 72, "Sb": 7}, "structure": {"method": "A learned potential's quench, last relaxed in r²SCAN+rVV10 by our DFT code.", "cubic_cell_side_angstrom": 13.176, "positions_angstrom": {"Ag": [[4.03, 0.58, 3.03], [7.36, 4.45, 2.03], [4.77, 2.5, 9.4], [3.29, 9.23, 10.61], [9.6, 9.41, 0.42], [3.11, 4.3, 3.75], [11.55, 10.67, 6.85], [3.13, 5.16, 10.26], [7.85, 9.35, 8.03], [4.86, 8.96, 8.33], [6.21, 12.76, 7.36], [0.76, 2.45, 3.23], [10.83, 5.55, 0.92], [12.54, 3.99, 11.98], [4.88, 7.45, 12.62], [6.78, 5.79, 9.41], [5.65, 10.02, 4.45], [12.51, 5.72, 3.27], [1.7, 7.12, 6.66], [2.57, 12.5, 0.18], [0.27, 3.6, 7.32]], "S": [[4.74, 9.95, 2.12], [10.19, 12.57, 7.56], [0.77, 9.43, 9.3], [12.57, 7.28, 1.29], [1.52, 3.23, 10.68], [9.69, 8.51, 11.13], [4.78, 2.99, 2.6], [6.18, 9.0, 1.01], [1.57, 6.03, 4.38], [2.61, 11.78, 3.67], [11.75, 3.45, 4.07], [11.58, 6.54, 8.36], [2.17, 12.95, 9.94], [13.1, 9.42, 11.29], [1.18, 1.98, 5.62], [3.37, 0.58, 8.56], [11.17, 1.84, 10.29], [0.65, 3.81, 1.07], [3.25, 6.52, 1.22], [0.76, 0.22, 1.61], [7.03, 11.28, 9.31], [0.24, 11.19, 8.53], [1.74, 9.43, 5.84], [9.83, 12.67, 2.64], [8.01, 11.2, 4.97], [8.36, 11.49, 12.62], [4.76, 3.86, 11.58], [8.55, 1.88, 5.66], [7.65, 1.54, 7.46], [4.31, 0.82, 5.53], [12.23, 0.71, 0.49], [12.13, 12.23, 12.48], [8.24, 6.95, 7.77], [4.75, 10.81, 6.67], [10.25, 2.55, 3.12], [9.83, 8.33, 3.38], [7.64, 6.48, 5.86], [10.38, 5.14, 11.44], [7.68, 8.2, 10.99], [9.62, 3.44, 1.41], [2.37, 2.01, 12.05], [13.08, 6.22, 9.69], [5.89, 1.13, 0.1], [6.67, 4.51, 11.62], [13.0, 9.62, 5.15], [3.16, 2.44, 5.94], [8.46, 11.15, 2.92], [5.82, 4.07, 7.64], [4.9, 7.36, 4.3], [11.39, 12.34, 3.9], [5.02, 12.68, 0.96], [1.54, 9.03, 12.51], [1.47, 5.56, 8.46], [7.71, 1.33, 10.63], [4.21, 5.14, 6.92], [2.54, 3.2, 0.56], [3.22, 11.68, 11.11], [11.36, 0.97, 7.13], [10.3, 9.83, 9.7], [5.93, 0.61, 11.24], [4.58, 7.09, 6.35], [9.07, 7.37, 1.75], [9.25, 9.9, 5.95], [10.64, 6.91, 4.67], [7.32, 1.48, 4.1], [6.27, 3.34, 4.01], [11.79, 10.65, 0.61], [12.51, 1.46, 8.81], [11.12, 4.64, 7.69], [9.15, 5.49, 4.93], [4.58, 7.21, 10.12], [6.91, 5.74, 0.03]], "Sb": [[0.14, 11.1, 2.77], [1.16, 6.53, 13.04], [9.12, 12.2, 10.3], [6.36, 10.32, 11.87], [9.62, 3.83, 9.62], [2.61, 11.96, 6.18], [2.66, 7.96, 3.19]]}}, "density": {"method": "The volume that VASP's r²SCAN+rVV10 gave after the learned potential's quench.", "known_error": "It was about 4% under the measured density in 32 chalcogenide glasses and films.", "g_per_cm3": 3.94}, "thermal_conductivity": {"method": "Calculated by the harmonic theory of Allen and Feldman, in r²SCAN+rVV10 without spin, by our plane-wave PAW DFT code. That relaxed the cell's atoms again at its volume, to 0.003 eV/Å, and found its force constants by perturbation theory, at 420 eV and Γ. They were interpolated to 4×4×4 wavevectors. The long-ranged forces of the Born charges are left out in this cell, where the filled and empty levels at that k-point, which may be a defect's, lie within 0.5 eV, and the levels there are smeared by 0.05 eV. A mode's diffusivity sums its couplings to the others by the heat flux, and we gave that sum's delta function a Gaussian's standard deviation of 0.52 meV, which is four spacings of the lower half of the modes. The modes have Bose–Einstein statistics, and the structure is frozen at every temperature. Anharmonicity, the long free paths of sound waves, any electrons' heat and a film's interfaces are left out.", "known_error": "It usually reads low, and it failed its check on changes. For about 35 chalcogenide glasses and films at room temperature, it gave a median of about 0.75 of the measured value, and 0.6 to 1.15 for eight in ten. Most bulk selenides read about 0.7, as did Ge₂Sb₂Te₅, the best-measured film, while one laboratory's films and two Te-rich glasses mostly read high. It followed the changes among bulk Ge–Ga–Se glasses, but among like tellurides it did worse than assuming none. Other temperatures are unchecked, and many such glasses soften or crystallise below 600 K.", "at_300_k_w_per_m_k": 0.207, "along_x_y_and_z_at_300_k_w_per_m_k": [0.19, 0.198, 0.232], "by_temperature_w_per_m_k": {"100 K": 0.174, "150 K": 0.192, "200 K": 0.2, "250 K": 0.204, "300 K": 0.207, "400 K": 0.209, "500 K": 0.211, "600 K": 0.211}}, "run_times": ["r²SCAN+rVV10 relaxation, perturbation theory and Allen–Feldman sums in our DFT code (100 atoms): 768 s on 16 vCPUs (AMD EPYC)."]}